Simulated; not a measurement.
{"material": "AlN with Mg on 12.5% of the cation sites and Zr on 12.5% of the cation sites, with the dopants in quasi-random arrangement 2, stress-free", "series": ["AlN with 6 Mg on cation sites and 6 Zr on cation sites, in a cell of 48 formula units, stress-free: the dopants' arrangement changes", "AlN with n Mg on cation sites and n Zr on cation sites, in a cell of 48 formula units, with the dopants in quasi-random arrangement 2, stress-free: the number n changes"], "method": "Plane-wave PAW DFT in our DFT code, with static nuclei, in a neutral periodic cell of 48 formula units, Al36Mg6Zr6N48. Structures were searched with the learned potential PET-MAD, which also proposed the steps, and relaxed on r²SCAN+rVV10's forces at the k-point (¼, ¼, ¼). Values in r²SCAN, PBEsol and LDA are each relaxed again in that functional, on its own lattice, and HSE06's are single points on the r²SCAN+rVV10 structures. Energies, gaps and charges are taken on four k-points that include Γ, after a search for lower electronic states, which also tries spin in the main method, and in the others if the gap is narrow. A gap is between the last filled and the first empty level there, a defect's included. The smooth cutoff is centred at 570 eV, or 510 eV in HSE06. The cell's size and c/a are free, and it keeps its hexagonal or cubic shape. The cations are in one fixed quasi-random arrangement. Coordinations are Hoppe's effective ones, with their weighted bond lengths. The layered structure is the wurtzite's own cell, relaxed with each column's mean buckling held at zero, so it needn't be a minimum. Rock salt and zinc blende have a quasi-random arrangement of their own. Two cells' levels are lined up by the mean electrostatic potential at their N atoms. There is no vibrational, surface or interface energy.", "known_errors": ["The checks against measurements give mean differences, for r²SCAN+rVV10 unless another method is named. Our marks were set beforehand. A value's is in brackets, and changes between compositions or stresses have to be within 50% of their size, with 80% going the right way.", "The lattice constant a, against AlScN and GaScN films: 0.8% off on 13 values (mark 1%); the changes are 31% off; 9 of 9 go the right way. This met our marks.", "The ratio c/a, against AlScN, AlBN, GaScN and ZnMgO films: 0.9% off on 20 values (mark 1.5%); the changes are 33% off; 12 of 12 go the right way. This met our marks.", "The HSE06 gap, against AlScN, AlBN, AlYN and ZnMgO films: 12% off on 13 values (mark 10%); the changes are 39% off; 7 of 8 go the right way. This missed our marks.", "The dopant's share past which rock salt is lower than wurtzite, against where it first appears in films: 33% off on 4 values (mark 25%). This missed our marks. It's 49% against 35 to 40% in AlScN, 37% against 58% in ZnMgO, and 19% against 30% in AlCrN.", "Other dopants weren't checked, nor the effects of vacancies or strain.", "VASP's r²SCAN+rVV10 differs by 1% on 7 energies (of 339 meV per formula unit on average).", "In undoped crystals, on 33 energies (of 350 meV per formula unit on average), the differences from the RPA are 3% for r²SCAN+rVV10, 5% for r²SCAN, 9% for PBEsol, 6% for LDA and 4% for HSE06.", "A doped cell's stress-free phases are searched twice, the second time harder. So a lower form may remain.", "Another quasi-random arrangement of the dopants changed 36 energies between phases by 5% on average, and 27 meV per formula unit at most."], "energy_over_the_wurtzite_phase_meV_per_formula_unit": {"layered hexagonal (held flat)": {"r²SCAN+rVV10": 127.1, "r²SCAN": 136.7, "PBEsol": 93.3, "LDA": 88.0, "HSE06": 123.2, "methods_agree_on_the_sign": "yes"}, "rock salt": {"r²SCAN+rVV10": 217.1, "r²SCAN": 259.3, "PBEsol": 131.7, "LDA": 117.8, "HSE06": 211.4, "methods_agree_on_the_sign": "yes"}, "zinc blende": {"r²SCAN+rVV10": 114.6, "r²SCAN": 114.1, "PBEsol": 107.6, "LDA": 110.7, "HSE06": 120.2, "methods_agree_on_the_sign": "yes"}}, "lowest_of_these": {"r²SCAN+rVV10": "wurtzite", "r²SCAN": "wurtzite", "PBEsol": "wurtzite", "LDA": "wurtzite", "HSE06": "wurtzite"}, "changes": {"from": "AlN with Mg on 12.5% of the cation sites and Zr on 12.5% of the cation sites, stress-free", "the wurtzite phase's own energy, in meV per formula unit": {"r²SCAN+rVV10": -11.9, "r²SCAN": -12.0, "PBEsol": -10.8, "LDA": -10.8, "HSE06": -11.9, "methods_agree_on_the_sign": "yes"}, "the layered hexagonal (held flat) phase's energy over the wurtzite phase's, in meV per formula unit": {"r²SCAN+rVV10": 10.2, "r²SCAN": 10.1, "PBEsol": 9.1, "LDA": 9.3, "HSE06": 9.8, "methods_agree_on_the_sign": "yes"}, "the rock salt phase's energy over the wurtzite phase's, in meV per formula unit": {"r²SCAN+rVV10": 45.2, "r²SCAN": 44.7, "PBEsol": 42.2, "LDA": 44.7, "HSE06": 43.2, "methods_agree_on_the_sign": "yes"}, "the zinc blende phase's energy over the wurtzite phase's, in meV per formula unit": {"r²SCAN+rVV10": 58.5, "r²SCAN": 58.5, "PBEsol": 55.6, "LDA": 56.8, "HSE06": 59.3, "methods_agree_on_the_sign": "yes"}, "the wurtzite phase's gap, in eV": {"r²SCAN+rVV10": 0.68, "r²SCAN": 0.69, "PBEsol": 0.63, "LDA": 0.64, "HSE06": 0.71, "methods_agree_on_the_sign": "yes"}, "the wurtzite phase's last filled and first empty levels, in eV": {"HSE06": [-0.4, 0.31]}}, "phases": {"wurtzite": {"search": "PET-MAD relaxed 51 starts, of which 51 kept this phase, and r²SCAN+rVV10 refined 2.", "r²SCAN+rVV10": {"a_A": 3.211, "c_A": 5.013, "c_over_a": 1.561, "mean_u": 0.3891, "least_and_most_buckling_of_a_column_A": [0.37, 0.65], "volume_per_cation_site_A3": 22.38, "by_element": {"Al": {"coordination": 4.0, "bond_A": 1.9, "bader_charge_e": 2.5}, "Zr": {"coordination": 3.9, "bond_A": 2.056, "bader_charge_e": 2.29}, "Mg": {"coordination": 4.0, "bond_A": 2.061, "bader_charge_e": 1.7}, "N": {"coordination": 3.8, "bond_A": 1.927, "bader_charge_e": -2.37}}}, "r²SCAN": {"a_A": 3.215, "c_A": 5.024}, "PBEsol": {"a_A": 3.219, "c_A": 5.012}, "LDA": {"a_A": 3.195, "c_A": 4.966}, "gap_eV": {"r²SCAN+rVV10": 2.9, "r²SCAN": 2.92, "PBEsol": 2.5, "LDA": 2.47, "HSE06": 3.72}}, "layered hexagonal (held flat)": {"r²SCAN+rVV10": {"a_A": 3.385, "c_A": 4.268, "c_over_a": 1.261, "mean_u": 0.5, "least_and_most_buckling_of_a_column_A": [0.0, 0.0], "volume_per_cation_site_A3": 21.17, "by_element": {"Al": {"coordination": 4.5, "bond_A": 1.956, "bader_charge_e": 2.52}, "Zr": {"coordination": 4.8, "bond_A": 2.096, "bader_charge_e": 2.31}, "Mg": {"coordination": 4.8, "bond_A": 2.097, "bader_charge_e": 1.71}, "N": {"coordination": 4.4, "bond_A": 1.985, "bader_charge_e": -2.39}}}, "r²SCAN": {"a_A": 3.388, "c_A": 4.276}, "PBEsol": {"a_A": 3.395, "c_A": 4.262}, "LDA": {"a_A": 3.37, "c_A": 4.22}, "gap_eV": {"r²SCAN+rVV10": 1.75, "r²SCAN": 1.77, "PBEsol": 1.43, "LDA": 1.39, "HSE06": 2.51}, "last_filled_and_first_empty_levels'_shifts_from_the_wurtzite_phase_eV": {"HSE06": [0.77, -0.45]}}, "rock salt": {"search": "PET-MAD relaxed 51 starts, of which 51 kept this phase, and r²SCAN+rVV10 refined 2.", "r²SCAN+rVV10": {"a_A": 4.173, "volume_per_cation_site_A3": 18.17, "by_element": {"Al": {"coordination": 5.7, "bond_A": 2.05, "bader_charge_e": 2.53}, "Mg": {"coordination": 5.8, "bond_A": 2.15, "bader_charge_e": 1.71}, "Zr": {"coordination": 5.9, "bond_A": 2.146, "bader_charge_e": 2.38}, "N": {"coordination": 5.7, "bond_A": 2.072, "bader_charge_e": -2.41}}}, "r²SCAN": {"a_A": 4.178}, "PBEsol": {"a_A": 4.178}, "LDA": {"a_A": 4.144}, "gap_eV": {"r²SCAN+rVV10": 1.84, "r²SCAN": 1.87, "PBEsol": 1.37, "LDA": 1.33, "HSE06": 2.56}, "last_filled_and_first_empty_levels'_shifts_from_the_wurtzite_phase_eV": {"HSE06": [0.5, -0.66]}}, "zinc blende": {"search": "PET-MAD relaxed 51 starts, of which 51 kept this phase, and r²SCAN+rVV10 refined 2.", "r²SCAN+rVV10": {"a_A": 4.485, "volume_per_cation_site_A3": 22.56, "by_element": {"Al": {"coordination": 3.9, "bond_A": 1.901, "bader_charge_e": 2.48}, "Mg": {"coordination": 3.9, "bond_A": 2.054, "bader_charge_e": 1.69}, "Zr": {"coordination": 3.9, "bond_A": 2.055, "bader_charge_e": 2.26}, "N": {"coordination": 3.8, "bond_A": 1.928, "bader_charge_e": -2.36}}}, "r²SCAN": {"a_A": 4.492}, "PBEsol": {"a_A": 4.493}, "LDA": {"a_A": 4.457}, "gap_eV": {"r²SCAN+rVV10": 1.44, "r²SCAN": 1.47, "PBEsol": 1.08, "LDA": 1.05, "HSE06": 2.09}, "last_filled_and_first_empty_levels'_shifts_from_the_wurtzite_phase_eV": {"HSE06": [0.85, -0.78]}}}, "r²SCAN+rVV10_structure_of_the_wurtzite_phase": {"cell_A": [[9.634, 0.0, 0.0], [0.0, 11.124, 0.0], [0.0, 0.0, 10.026]], "fractional_positions": {"Al": "0.9965 0.9998 0.0027; 0.1580 0.2505 0.0051; 0.0039 0.1646 0.2514; 0.1639 0.4165 0.2603; 0.9992 0.9977 0.5002; 0.1639 0.2516 0.5004; 0.0084 0.1650 0.7510; 0.1644 0.4147 0.7461; 0.1621 0.7524 0.0016; 0.0005 0.6694 0.2563; 0.1619 0.9173 0.2555; 0.9988 0.5032 0.5025; 0.1638 0.7504 0.4985; 0.0064 0.6736 0.7460; 0.1601 0.9156 0.7455; 0.3262 0.1624 0.2590; 0.4922 0.2515 0.5026; 0.3186 0.1681 0.7449; 0.4924 0.4199 0.7473; 0.3264 0.6723 0.2553; 0.5035 0.9178 0.2590; 0.3235 0.5054 0.5066; 0.3247 0.6705 0.7538; 0.6733 0.9945 0.0073; 0.8397 0.2437 0.0055; 0.6706 0.1609 0.2614; 0.8377 0.4148 0.2559; 0.6726 0.9919 0.4961; 0.8443 0.2506 0.4954; 0.8376 0.4119 0.7477; 0.6731 0.5020 0.9999; 0.8351 0.7528 0.0047; 0.6743 0.6704 0.2594; 0.6741 0.4954 0.5009; 0.8415 0.7542 0.4964; 0.8436 0.9175 0.7514", "Zr": "0.9975 0.5029 0.9954; 0.3299 0.9931 0.9867; 0.5043 0.2482 0.9927; 0.4962 0.4236 0.2515; 0.6737 0.1638 0.7290; 0.6701 0.6644 0.7361", "Mg": "0.3304 0.0002 0.5037; 0.3272 0.5085 0.9928; 0.5018 0.7461 0.0046; 0.4963 0.7487 0.4857; 0.4976 0.9125 0.7400; 0.8381 0.9173 0.2478", "N": "0.0135 0.0088 0.1870; 0.1670 0.2535 0.1949; 0.0028 0.1654 0.4405; 0.1612 0.4169 0.4501; 0.0007 0.0043 0.6930; 0.1623 0.2529 0.6897; 0.0003 0.1653 0.9428; 0.1608 0.4052 0.9343; 0.0011 0.4981 0.2031; 0.1620 0.7527 0.1923; 0.0002 0.6646 0.4446; 0.1537 0.9109 0.4415; 0.9973 0.5040 0.6991; 0.1653 0.7523 0.6878; 0.9983 0.6787 0.9358; 0.1457 0.9097 0.9362; 0.3313 0.9992 0.2006; 0.5001 0.2412 0.2010; 0.3298 0.1817 0.4430; 0.4984 0.4199 0.4569; 0.3183 0.0064 0.7162; 0.4830 0.2538 0.6987; 0.3186 0.1772 0.9380; 0.5108 0.4240 0.9415; 0.3180 0.5057 0.2004; 0.5020 0.7462 0.2159; 0.3150 0.6598 0.4407; 0.5103 0.9263 0.4431; 0.3271 0.5005 0.6976; 0.4894 0.7365 0.6948; 0.3172 0.6790 0.9382; 0.5143 0.9231 0.9472; 0.6593 0.0073 0.1931; 0.8333 0.2495 0.1971; 0.6687 0.1720 0.4582; 0.8373 0.4139 0.4440; 0.6826 0.9911 0.6863; 0.8554 0.2543 0.6855; 0.6850 0.1585 0.9391; 0.8236 0.4038 0.9391; 0.6806 0.5028 0.1913; 0.8373 0.7388 0.1909; 0.6855 0.6566 0.4518; 0.8376 0.9171 0.4500; 0.6679 0.4783 0.6895; 0.8507 0.7586 0.6877; 0.6850 0.6590 0.9427; 0.8347 0.9160 0.9452"}}, "run_times": ["one phase's search with PET-MAD, and its r²SCAN+rVV10 relaxations in our DFT code (96 atoms): 186 s on 4 vCPUs (AMD EPYC).", "one phase's search with PET-MAD, and its r²SCAN+rVV10 relaxations in our DFT code, 5 runs (96 atoms): 111 to 167 s each on 8 vCPUs (AMD EPYC 9755, Intel Xeon, Intel Xeon 6975P-C).", "one route's r²SCAN+rVV10 relaxations and elastic bands in our DFT code, with starts and steps from PET-MAD (96 atoms): 719 s on 8 vCPUs (AMD EPYC 9755).", "r²SCAN+rVV10 single points in our DFT code, with a search for lower electronic states and Bader charges (96 atoms): 598 s on 8 vCPUs (AMD EPYC 9755).", "the phases, bands and saddle relaxed again in r²SCAN, in our DFT code, with steps from PET-MAD (96 atoms): 439 s on 8 vCPUs (AMD EPYC 9755).", "r²SCAN single points in our DFT code, with a search for lower electronic states (96 atoms): 251 s on 8 vCPUs (AMD EPYC 9755).", "the phases, bands and saddle relaxed again in PBEsol, in our DFT code, with steps from PET-MAD (96 atoms): 314 s on 8 vCPUs (AMD EPYC 9755).", "PBEsol single points in our DFT code, with a search for lower electronic states (96 atoms): 82 s on 8 vCPUs (AMD EPYC 9755).", "the phases, bands and saddle relaxed again in LDA, in our DFT code, with steps from PET-MAD (96 atoms): 457 s on 8 vCPUs (AMD EPYC 9755).", "LDA single points in our DFT code, with a search for lower electronic states (96 atoms): 67 s on 8 vCPUs (AMD EPYC 9755).", "HSE06 single points in our DFT code, with a search for lower electronic states (96 atoms): 47 s on one H100."]}